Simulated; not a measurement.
{"formula": "BaCa2BiAs", "space_group": "P4mm", "property": "band gap", "method": {"name": "HSE06, without phonons or spin–orbit coupling, but for the values that name the coupling", "program": "dft", "known_error": "In our tests on 56 compounds of Tl, Pb or Bi, HSE06 without spin–orbit coupling missed the measured gap by 0.5 eV on average, and was usually too wide."}, "notes": ["The change that spin–orbit coupling makes to the gap is from HSE06 made self-consistent with it.", "In our tests on 16 gaps under 4 eV, HSE06 with the coupling was 0.2 eV narrower than measured on average, and it can be 1 eV narrower in an ionic crystal."], "values": {"band_gap_eV": 1.77, "gap_type": "indirect", "valence_top_at": "R", "conduction_bottom_at": "Γ", "least_direct_gap_eV": 1.9, "least_direct_gap_at": "Γ", "band_gap_with_spin_orbit_eV": 1.4, "least_direct_gap_with_spin_orbit_eV": 1.46}, "structure": {"cell": {"a": 5.318, "c": 7.054}, "sites": [["Ba", "1a", 0, 0, 0], ["Ca", "2c", 0.5, 0, 0.4284], ["Bi", "1b", 0.5, 0.5, 0.1457], ["As", "1a", 0, 0, 0.5571]], "relaxed_in": "r²SCAN+rVV10", "starting_structure": "a calculated one from the Alexandria database"}, "ground_state": {"method": "r²SCAN+rVV10", "program": "dft", "energy_above_hull_meV_per_atom": 101, "band_gap_eV": 1.61, "band_gap_with_spin_orbit_eV": 1.3, "magnetic_order": "none"}, "run_times": {"this_property": ["HSE06 single point with band energies (5 atoms, 54 k-points, bands at 5 k-points): 16 s on 16 vCPUs (AMD EPYC).", "HSE06 single point (5 atoms, 32 k-points): 9 s on 16 vCPUs (AMD EPYC).", "HSE06+SOC single point (5 atoms, 32 k-points): 41 s on 16 vCPUs (AMD EPYC).", "Together these used 18 vCPU-minutes."]}}